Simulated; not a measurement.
{"material": "amorphous SiO₂/largely crystalline HfO₂ with an oxide layer of 50% Dy and 50% Nb", "family": "dipole layers between amorphous silica and largely crystalline hafnia", "design": {"dopant": "Dy", "codopant": "Nb", "share": 50}, "added_cations_1e14_per_cm2": {"Dy": 3.63, "Nb": 3.63}, "method": "Learned potentials made this structure. NEP89 quenched the two films, and PET-MAD relaxed them, and then, with every mass set to 25 u, melted the middle of the stack at 5000 K, held it at 3200 K for 4.5 ps, cooled it to 1400 K in 9 ps and then to 100 K, and relaxed it. r²SCAN in our DFT code at 500 eV (PAW, Γ point, dipole correction) then relaxed it for up to 12 steps, towards 0.12 eV/Å. Atoms tagged 0 stayed where the potentials put them, and those tagged 2 moved as one body. The undoped stacks' and crystalline oxides' values were calculated beforehand in our DFT code, with the same PAW files. A threshold shift is the vacuum step of a blank, which is the same stack with a layer of HfO₂, less this stack's. The learned potential is poor for open 4f shells, so it melted Y in place of Dy, and only the DFT relaxation tells the two apart. There Dy is trivalent, with its 4f electrons held in the core, so their levels are left out of the gap.", "check_against_measurements": "This method missed its check: for six elements, differences between mean shifts were 0.32 V off, where 0.25 was allowed and predicting no change gives 0.44. That supports a large change's direction, and not its size. The other quantities are unchecked. Measured with Dy alone, in other stacks: about −0.25 V from a 1 nm cap, of which an unknown share reached the interface (Van Elshocht et al., Journal of Vacuum Science and Technology B 27, 209, 2009). No measured shift was compared for Nb.", "limits": "There is no silicon channel, gate metal or fixed charge, and the layer was put at the interface by hand. The potentials have no explicit long-range electrostatics. PET-MAD's energies favour large dipoles more than r²SCAN's do, so it probably exaggerates differences between layers. The slab's free faces can set its gap. The melt's height is fixed by an assumed volume for each oxide, which the added thickness mostly repeats.", "note": "This is one small glass. Its step scatters from glass to glass by 0.6 to 1.2 V, depending on the layer, so only the mean of many is a prediction. A state's shares are as our DFT code divides it among the atoms, and another division would give other shares.", "caution": "Some of these results are doubtful; see the notes after them.", "zero_of_the_shifts": "The blank only adds HfO₂ to HfO₂, which should shift nothing, yet its vacuum step lies 0.26 ± 0.05 V from that of the stack with no layer, for an unknown cause. So the zero of these shifts is unsure by about that much, and those from the blank were mostly more negative than the measured ones.", "threshold_shift_of_all_cells_V": {"mean": -0.308, "standard_error": 0.074, "cells": 126, "mean_from_the_stack_with_no_layer": -0.041}, "r2SCAN": {"vacuum_step_hafnia_less_silica_eV": -2.458, "slab_gap_eV": 2.683, "highest_filled_state_shares": {"O": 0.96, "Si": 0.03, "Hf": 0.0, "Dy": 0.01, "Nb": 0.01}, "lowest_empty_state_shares": {"O": 0.31, "Si": 0.0, "Hf": 0.06, "Dy": 0.0, "Nb": 0.62}, "threshold_shift_V": 0.818, "largest_force_left_eV_per_angstrom": 0.069, "dopants": {"Dy": {"effective_coordination_number": 5.19, "oxygen_bond_angstrom": 2.238, "share_of_its_oxygens_on_Si": 0.42, "share_of_its_oxygens_on_Hf": 0.47}, "Nb": {"effective_coordination_number": 4.96, "oxygen_bond_angstrom": 1.932, "share_of_its_oxygens_on_Si": 0.45, "share_of_its_oxygens_on_Hf": 0.45}}, "Si_O_Si_bridges": 39, "oxygens_on_one_Si": 18, "O_O_bonds": 0}, "HSE06_on_that_structure": {"vacuum_step_hafnia_less_silica_eV": -2.673, "slab_gap_eV": 3.751}, "structure_from_the_learned_potentials": {"cell_angstrom": [10.5, 10.5, 29.0], "elements": "O O Si O Si O Si O O O O Si O Si O O Si O O O O O O Si O O O O Si O O O Si Si Si O O Si O O Si O Si O O Si Si O O Si O Si Si O Si Si O O O O O O O O O O O Si O O Si Si O O Hf Hf O O O Hf Hf O O O O Hf Hf O Hf O Hf Hf O O O O O O O Hf Hf O O O O O O O O O Hf Hf O O O Hf Hf O O Hf O Hf O O O O Hf O Hf Hf O Hf Hf O O O O O Hf O Hf O O O Dy O Dy O Nb O Nb Dy O O Nb O O O O O O O O Dy O Nb O O", "tags": "000011001110110101010000001100001000010110110011101011110100011001001010111221221112122122212111212211112111122112121222212221112221122212121221111111111111111111111111", "positions_angstrom": [[2.664, 7.051, 7.373], [5.564, 3.476, 7.844], [6.219, 0.589, 6.874], [2.446, 10.055, 8.784], [5.178, 4.174, 11.735], [5.73, 0.245, 10.227], [6.163, 3.412, 6.344], [1.375, 8.033, 5.34], [5.746, 10.337, 13.039], [6.895, 6.698, 9.963], [0.03, 7.01, 11.969], [8.824, 4.387, 7.162], [5.249, 5.818, 11.728], [5.096, 5.467, 16.362], [7.292, 1.156, 7.986], [1.016, 5.258, 10.414], [5.41, 6.345, 5.85], [4.209, 7.128, 9.691], [6.736, 7.254, 5.541], [0.246, 9.93, 10.196], [0.376, 8.959, 7.592], [8.032, 5.595, 7.842], [9.531, 3.603, 8.402], [0.558, 3.048, 8.424], [3.46, 4.846, 8.423], [6.916, 9.828, 6.14], [6.209, 6.67, 16.374], [7.474, 2.17, 10.403], [0.179, 8.973, 5.993], [4.008, 6.889, 5.156], [3.392, 2.081, 8.445], [5.607, 4.732, 5.527], [0.643, 3.885, 11.195], [7.649, 8.38, 6.332], [3.836, 6.4, 8.3], [9.908, 4.815, 6.021], [5.872, 1.86, 5.877], [9.439, 10.258, 11.086], [5.21, 6.528, 7.449], [1.414, 7.738, 9.715], [8.28, 8.984, 16.15], [7.77, 8.082, 7.942], [5.49, 7.002, 10.671], [9.498, 6.848, 9.573], [9.162, 8.438, 5.694], [3.307, 0.58, 7.822], [8.069, 6.818, 8.875], [9.712, 3.024, 15.976], [4.31, 8.216, 14.538], [0.934, 4.253, 5.916], [9.523, 1.272, 11.693], [4.21, 3.451, 8.708], [7.151, 0.808, 9.602], [3.562, 10.117, 11.773], [1.108, 9.186, 9.042], [5.127, 9.995, 11.547], [0.987, 2.714, 5.294], [4.701, 3.565, 10.291], [1.383, 4.032, 7.445], [1.86, 5.415, 5.283], [4.829, 0.07, 7.57], [0.946, 2.829, 9.976], [8.227, 10.184, 10.005], [2.594, 0.757, 6.367], [7.766, 3.491, 6.362], [5.615, 3.951, 16.44], [0.278, 0.039, 5.487], [2.464, 6.873, 5.753], [5.654, 8.368, 11.554], [0.528, 1.597, 7.676], [0.363, 6.74, 10.455], [1.073, 1.298, 6.146], [1.763, 8.767, 14.301], [10.005, 5.563, 18.065], [3.599, 5.482, 19.738], [2.522, 8.789, 23.423], [1.051, 8.792, 22.029], [7.935, 8.318, 17.618], [9.022, 8.8, 21.822], [2.523, 1.787, 23.422], [3.68, 8.84, 19.682], [4.922, 0.051, 20.172], [1.989, 5.082, 18.754], [1.376, 0.04, 23.844], [10.108, 1.544, 18.107], [2.522, 5.285, 23.42], [10.439, 3.538, 22.307], [10.062, 3.587, 20.085], [7.776, 5.291, 23.407], [3.82, 7.038, 23.793], [5.185, 7.04, 22.317], [8.946, 1.629, 19.698], [3.819, 0.038, 23.798], [2.485, 7.161, 20.053], [1.754, 0.479, 16.534], [5.264, 8.77, 18.202], [9.022, 1.79, 21.825], [5.044, 7.046, 20.087], [1.054, 5.288, 22.024], [5.183, 0.039, 22.32], [8.9, 5.311, 19.669], [6.666, 3.701, 12.226], [10.186, 10.481, 20.221], [10.176, 6.997, 20.173], [3.768, 8.793, 21.837], [2.259, 2.16, 18.473], [7.086, 5.232, 18.531], [2.407, 0.03, 19.926], [4.502, 0.286, 16.061], [6.298, 8.791, 22.024], [5.186, 3.539, 22.317], [6.138, 3.378, 18.315], [4.699, 3.597, 19.962], [6.3, 1.788, 22.03], [2.382, 8.783, 18.174], [10.441, 7.04, 22.306], [1.086, 10.48, 18.332], [9.073, 7.043, 23.775], [6.63, 0.038, 23.842], [7.775, 8.791, 23.409], [9.026, 5.292, 21.822], [1.091, 7.042, 18.495], [1.375, 3.54, 23.844], [9.071, 0.042, 23.785], [3.772, 1.786, 21.836], [7.546, 3.031, 19.605], [5.893, 0.056, 17.394], [9.312, 10.264, 16.01], [7.777, 1.788, 23.413], [10.437, 0.042, 22.31], [3.82, 3.535, 23.793], [2.615, 3.912, 14.053], [3.655, 1.621, 19.802], [6.3, 5.291, 22.023], [6.631, 3.543, 23.838], [1.378, 7.037, 23.838], [2.17, 3.6, 16.094], [9.07, 3.541, 23.778], [8.892, 8.876, 19.595], [3.772, 5.286, 21.837], [3.135, 1.822, 16.469], [1.054, 1.791, 22.028], [6.632, 7.042, 23.837], [7.209, 1.798, 17.026], [0.644, 3.62, 17.723], [4.177, 3.834, 12.912], [10.277, 8.154, 13.61], [8.484, 7.946, 14.935], [8.27, 2.67, 12.061], [1.7, 6.891, 16.531], [8.65, 1.636, 15.752], [3.437, 10.298, 13.937], [4.816, 1.751, 18.086], [9.109, 9.375, 12.379], [2.655, 7.178, 14.978], [6.851, 9.724, 15.783], [10.38, 8.795, 18.243], [1.377, 3.513, 12.558], [8.159, 1.966, 13.976], [3.98, 5.586, 15.231], [3.054, 1.907, 14.445], [4.611, 5.78, 17.955], [1.853, 5.945, 13.899], [6.33, 8.456, 13.932], [9.525, 3.968, 11.625], [6.347, 7.082, 18.38], [7.744, 0.022, 19.173], [7.642, 7.224, 19.805]]}, "structure_after_r2SCAN": {"cell_angstrom": [10.5, 10.5, 29.0], "elements": "O O Si O Si O Si O O O O Si O Si O O Si O O O O O O Si O O O O Si O O O Si Si Si O O Si O O Si O Si O O Si Si O O Si O Si Si O Si Si O O O O O O O O O O O Si O O Si Si O O Hf Hf O O O Hf Hf O O O O Hf Hf O Hf O Hf Hf O O O O O O O Hf Hf O O O O O O O O O Hf Hf O O O Hf Hf O O Hf O Hf O O O O Hf O Hf Hf O Hf Hf O O O O O Hf O Hf O O O Dy O Dy O Nb O Nb Dy O O Nb O O O O O O O O Dy O Nb O O", "tags": "000011001110110101010000001100001000010110110011101011110100011001001010111221221112122122212111212211112111122112121222212221112221122212121221111111111111111111111111", "positions_angstrom": [[2.664, 7.051, 7.373], [5.564, 3.476, 7.844], [6.219, 0.589, 6.874], [2.446, 10.055, 8.784], [5.24, 4.273, 11.669], [5.704, 0.315, 10.127], [6.163, 3.412, 6.344], [1.375, 8.033, 5.34], [5.766, 10.512, 12.904], [6.916, 6.738, 9.967], [-0.116, 6.902, 11.91], [8.824, 4.387, 7.162], [5.238, 5.911, 11.682], [5.266, 5.885, 16.082], [7.292, 1.156, 7.986], [1.076, 5.315, 10.303], [5.41, 6.345, 5.85], [4.211, 7.185, 9.661], [6.736, 7.254, 5.541], [0.228, 10.042, 10.137], [0.376, 8.959, 7.592], [8.032, 5.595, 7.842], [9.531, 3.603, 8.402], [0.558, 3.048, 8.424], [3.46, 4.846, 8.423], [6.916, 9.828, 6.14], [6.338, 7.125, 16.058], [7.474, 2.215, 10.376], [0.179, 8.973, 5.993], [4.008, 6.889, 5.156], [3.392, 2.081, 8.445], [5.607, 4.732, 5.527], [0.671, 3.972, 11.107], [7.649, 8.38, 6.332], [3.836, 6.4, 8.3], [9.908, 4.815, 6.021], [5.872, 1.86, 5.877], [9.442, 10.322, 11.061], [5.21, 6.528, 7.449], [1.396, 7.822, 9.786], [8.435, 9.383, 15.945], [7.77, 8.082, 7.942], [5.5, 7.089, 10.632], [9.53, 6.87, 9.479], [9.162, 8.438, 5.694], [3.307, 0.58, 7.822], [8.073, 6.821, 8.858], [9.926, 3.483, 15.712], [4.375, 8.534, 14.457], [0.934, 4.253, 5.916], [9.516, 1.334, 11.673], [4.21, 3.451, 8.708], [7.152, 0.85, 9.586], [3.561, 10.215, 11.666], [1.091, 9.228, 9.036], [5.122, 10.085, 11.45], [0.987, 2.714, 5.294], [4.727, 3.598, 10.278], [1.383, 4.032, 7.445], [1.86, 5.415, 5.283], [4.829, 0.07, 7.57], [0.987, 2.85, 9.965], [8.19, 10.212, 10.039], [2.594, 0.757, 6.367], [7.766, 3.491, 6.362], [5.874, 4.402, 16.183], [0.278, 0.039, 5.487], [2.464, 6.873, 5.753], [5.659, 8.469, 11.499], [0.528, 1.597, 7.676], [0.344, 6.757, 10.407], [1.073, 1.298, 6.146], [1.824, 8.987, 14.049], [10.121, 5.92, 17.826], [3.786, 5.864, 19.442], [2.714, 9.191, 23.123], [1.244, 9.194, 21.73], [8.031, 8.756, 17.424], [9.214, 9.202, 21.522], [2.716, 2.189, 23.122], [3.83, 9.219, 19.387], [5.097, 0.463, 19.863], [2.158, 5.447, 18.515], [1.568, 0.442, 23.544], [10.178, 1.92, 17.753], [2.715, 5.687, 23.12], [10.632, 3.94, 22.007], [10.309, 3.955, 19.814], [7.969, 5.692, 23.107], [4.013, 7.44, 23.493], [5.378, 7.441, 22.017], [9.092, 2.032, 19.407], [4.012, 0.44, 23.498], [2.671, 7.534, 19.783], [1.87, 0.765, 16.273], [5.39, 9.163, 17.928], [9.215, 2.191, 21.525], [5.228, 7.438, 19.804], [1.247, 5.69, 21.724], [5.376, 0.441, 22.02], [9.001, 5.634, 19.391], [6.742, 3.853, 12.141], [10.378, 10.913, 19.916], [10.339, 7.385, 19.906], [3.961, 9.195, 21.537], [2.343, 2.459, 18.224], [7.208, 5.664, 18.214], [2.594, 0.385, 19.644], [4.632, 0.627, 15.838], [6.49, 9.192, 21.724], [5.379, 3.94, 22.017], [6.347, 3.753, 18.005], [4.899, 3.987, 19.678], [6.492, 2.189, 21.73], [2.502, 9.132, 17.904], [10.634, 7.441, 22.006], [1.226, 10.824, 18.077], [9.265, 7.444, 23.475], [6.822, 0.439, 23.542], [7.967, 9.192, 23.109], [9.218, 5.693, 21.522], [1.228, 7.397, 18.265], [1.568, 3.941, 23.544], [9.264, 0.444, 23.486], [3.964, 2.188, 21.536], [7.834, 3.61, 19.318], [6.03, 0.447, 17.139], [9.497, 10.614, 15.851], [7.97, 2.19, 23.113], [10.63, 0.444, 22.01], [4.012, 3.937, 23.493], [2.671, 4.193, 13.888], [3.813, 2.009, 19.513], [6.492, 5.692, 21.723], [6.823, 3.945, 23.538], [1.571, 7.438, 23.538], [2.36, 3.952, 15.928], [9.263, 3.943, 23.478], [9.045, 9.251, 19.352], [3.964, 5.687, 21.537], [3.238, 2.129, 16.23], [1.246, 2.192, 21.728], [6.824, 7.443, 23.537], [7.404, 2.201, 16.904], [0.796, 4.003, 17.496], [4.273, 3.937, 12.872], [10.371, 8.132, 13.515], [8.6, 8.244, 14.838], [8.313, 2.78, 11.984], [1.743, 7.188, 16.292], [8.919, 2.024, 15.679], [3.448, 10.547, 13.783], [4.957, 2.172, 17.799], [9.187, 9.401, 12.342], [2.755, 7.458, 14.766], [7.016, 10.13, 15.554], [10.505, 9.15, 17.99], [1.386, 3.692, 12.496], [8.295, 2.207, 13.946], [4.116, 5.909, 14.985], [3.039, 2.161, 14.258], [4.756, 6.231, 17.656], [1.946, 6.222, 13.678], [6.429, 8.688, 13.853], [9.555, 4.054, 11.481], [6.505, 7.496, 18.116], [7.896, 0.425, 19.013], [7.804, 7.593, 19.561]]}, "notes_on_the_results": {"known_limit": "Where our DFT code holds a lanthanide's 4f shell in the core, it uses pslibrary's PAW files with an added f projector. That projector was set by agreement with VASP, so a repeat in VASP isn't wholly independent. "}, "run_times": ["melt and quench of 2 cells with the learned potential PET-MAD, 64 runs (168 atoms): 1,987 to 5,715 s each on 4 vCPUs (AMD EPYC, Intel Xeon).", "r²SCAN relaxation in our DFT code, 127 runs (168 atoms): 121 to 622 s each on 16 vCPUs (AMD EPYC, Intel Xeon).", "HSE06 single point in our DFT code, 4 runs (168 atoms): 424 to 1,151 s each on 16 vCPUs (AMD EPYC, Intel Xeon)."]}